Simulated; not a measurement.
{"formula": "In2TeSe2", "space_group": "I4_1md", "property": "doping limits", "method": {"name": "r²SCAN+rVV10 supercells of the charged native defects, at one k-point, corrected for their size, and set against HSE06's band edges", "program": "VASP 6.6.1, with our DFT code for the band edges and the permittivity, and pydefect 0.10.1 for the correction", "known_error": "Where two crystals' limits differed by 0.75 eV or more, the one with the lower value had reached the higher measured carrier density in 26 of 26 p-type pairs, mostly against three oxides, and 36 of 47 n-type ones, and in wide gaps the limits can be too hopeful by 0.7 eV or more."}, "notes": ["The limits are from vacancies of In, Te and Se; interstitial In, Te and Se; the antisites Se on In, Te on In, In on Se and In on Te. Net charges are in brackets, with any spin. With its electrons paired, each is taken at its usual charges, or, if it has none, at growing charges of both signs, up to one that is too great for it, and beyond 4 only as far as its ions' full charges lead. Unpaired electrons are tried where one of those states has a level for them. A listed state needn't be the defect's stable one anywhere in the gap, and at a high charge may include carriers that the host traps beside it. The supercell has 50 atoms, and its images lie 11.4 Å apart. There, at one mean-value k-point, away from Γ, VASP relaxed 53 defect structures with PBEsol, and then, with r²SCAN+rVV10, each defect's best at each charge that it held. A relaxation stops, often at its first step in the second functional, once it is predicted to gain under 4 meV more in the first or 8 meV in the second, and that gain is counted. One that runs out of steps may have up to 50 meV left. The size correction (after Kumagai and Oba) uses a static permittivity of 7.5 to 9.4 by axis.", "A limit is the Fermi level at which the first of these native defects costs nothing, and says nothing of whether a dopant dissolves or is shallow.", "The remaining notes are on the crystal's structure and ground state.", "The gap in r²SCAN+rVV10 is typically 20 to 30% too narrow, by our tests.", "With spin–orbit coupling a gap in r²SCAN+rVV10 is usually too narrow, so it needn't be nearer the real one than the gap without."], "caution": "Some of these results are doubtful; see the notes after them.", "structure": {"cell": {"a": 7.698, "c": 11.441}, "sites": [["In", "8b", 0, 0.2301, 0], ["Te", "4a", 0, 0, 0.5944], ["Se", "8b", 0, 0.2458, 0.2265]], "relaxed_in": "r²SCAN+rVV10", "starting_structure": "a calculated one, made by putting other elements into a structure from the Materials Project or the Crystallography Open Database and relaxing it with the learned potential PET-OMat"}, "values": {"host_band_gap_eV": 2.2, "p_type_limit_above_valence_band_eV": null, "n_type_limit_below_conduction_band_eV": null, "growth_for_these_limits": "the best for each doping"}, "ground_state": {"method": "r²SCAN+rVV10", "program": "our DFT code", "energy_above_hull_meV_per_atom": 9, "magnetic_order": "none"}, "notes_on_the_results": {"notes": ["Aligned by the mean electrostatic potential, HSE06's valence-band top lies 0.25 eV below r²SCAN+rVV10's, and its conduction-band bottom 0.20 eV above r²SCAN+rVV10's, whose gap is 1.76 eV with the supercell's settings. These values leave out spin–orbit coupling, which narrows the ground state's gap by 0.16 eV. The chemical potentials are bounded by the crystal's competing phases, calculated in our DFT code with r²SCAN+rVV10 at 0 K. Any lower form of its own formula is ignored. These energies put the crystal 9 meV per atom above its competing phases of other formulas, which is within the functional's error, so it is taken as level with them, which narrows the chemical potentials' range or fixes them.", "p-type limit: not settled, since the whole cell rearranged around Te on In (3+), which might pin first. The structures that did settle put it at 0.22 eV or more, counted from the valence-band top into the gap. With the Fermi level at that value, interstitial In (3+) costs nothing. This is with chemical potentials, counted from the elements at 0 K, of −1.05 eV for In, 0.00 eV for Te and −0.42 eV for Se, in equilibrium with elemental Te, solid In₂Te₃ from our own calculations and solid In₂Se₃ (structure by analogy). The limit depends on how stable solid In₂Te₃ really is, for which only a predicted structure was used.", "In that growth, with the Fermi level at the valence-band top, the formation energies, in the order in which the donors would pin it, are −0.67 eV for interstitial In (3+), −0.27 eV for interstitial In (2+, spin 1/2), 0.27 eV for interstitial In (+), 0.97 eV for In on Se (3+), 0.86 eV for the Se vacancy (2+), 0.98 eV for In on Se (2+, spin 1/2), 1.80 eV for In on Te (3+), 1.90 eV for In on Te (2+, spin 1/2), 1.01 eV for Te on In (+), 1.33 eV for In on Se (+), 1.92 eV for Se on In (+), 2.01 eV for In on Te (+) and 2.26 eV for the Se vacancy (+, spin 1/2). For the Te vacancy (2+), Se on In (3+) and In on Se (5+) there is only a rough estimate from PBEsol, by which each would pin the Fermi level later. Interstitial In (3+) has 2 Se at 2.72 Å and 3 Te at 2.93 to 3.09 Å, and 3 Te atoms have moved 0.7 to 0.8 Å off their sites.", "n-type limit: not settled, since the whole cell rearranged around one form of In on Te (3−), which might pin first. The structures that did settle put it at −0.07 eV or more, counted from the conduction-band bottom into the gap. Only with the Fermi level at that value would the In vacancy (3−) cost nothing. This is with chemical potentials, counted from the elements at 0 K, of −0.64 eV for In, −0.28 eV for Te and −0.70 eV for Se, in equilibrium with solid In₂Te₃ from our own calculations, solid In₂Se₃ (structure by analogy) and solid In₇Te₁₀ from the Materials Project. The limit depends on how stable solid In₂Te₃ really is, for which only a predicted structure was used.", "In that growth, with the Fermi level at the conduction-band bottom, the formation energies, in the order in which the acceptors would pin it, are 0.20 eV for the In vacancy (3−), 0.44 eV for interstitial Se (2−), 0.59 eV for the Se vacancy (2−), 0.59 eV for interstitial Te (2−), 0.65 eV for the Te vacancy (2−), 1.28 eV for the Se vacancy (3−, spin 1/2), 1.57 eV for In on Te (3−), 1.04 eV for the In vacancy (2−, spin 1/2), 1.95 eV for In on Se (3−), 0.72 eV for interstitial Se (−, spin 1/2), 0.72 eV for interstitial Te (−, spin 1/2), 1.66 eV for In on Se (2−, spin 1/2), 0.86 eV for the Se vacancy (−, spin 1/2), 0.90 eV for the Te vacancy (−, spin 1/2), 1.14 eV for In on Te (−) and 1.30 eV for In on Se (−). Where a defect costs more at a greater charge, by these energies it never takes that charge with the Fermi level in the gap. Around the In vacancy (3−), its 3 nearest Se (at first 2.59 to 2.65 Å away) move by up to 0.1 Å outwards and 0.2 Å inwards, and its nearest Te (at first 2.74 Å away) moves about 0.85 Å outwards.", "In on Te (5+) is left out, since it doesn't hold that charge here, and takes electrons from the valence band or from distant atoms. In on Te (2−) is left out, since it doesn't hold that charge here, and gives electrons to the conduction band or to distant atoms. Whether a defect holds a charge was tested only in PBEsol or r²SCAN, so a state that is left out might be held with the Fermi level between r²SCAN's band edge and HSE06's."]}, "run_times": {"this_property": ["Our DFT code, r²SCAN single point, 2 runs (10 atoms): 5 s (3×3×3 k-mesh) and 22 s (5×5×5 k-mesh) on 4 vCPUs.", "Our DFT code, r²SCAN single point with band energies (10 atoms, 3×3×3 k-mesh, bands at 42 k-points): 10 s on 16 vCPUs (Intel Xeon).", "Our DFT code, r²SCAN single point with band energies, 2 runs (10 atoms): 6 s (3×3×3 k-mesh, bands at 3 k-points) and 13 s (75 k-points, bands at 4 k-points) on 4 vCPUs.", "Our DFT code, HSE06 single point with band energies (10 atoms, 3×3×3 k-mesh, bands at 1 k-point): 40 s on 16 vCPUs (Intel Xeon).", "Our DFT code, r²SCAN DFPT Γ-point phonons, permittivity and Born charges with their ground state (10 atoms, 75 k-points, further k-points of its own for the field's response): 46 s on 16 vCPUs (AMD EPYC).", "pydefect, finite-size charge corrections, 82 runs: 2 to 4 s each on 4 vCPUs (AMD EPYC), summing to 3.4 min.", "Its runs, timed or not, include those on the perfect crystal, and any on an element, but not those behind its hull of competing phases."]}}